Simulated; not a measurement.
{"series": "Co(Me-amd)* → Co(CH3NC(CH3)NCH2)* + H* (Me-amd is N,N'-dimethylacetamidinate, C4H9N2), on the clean faces of conductors", "what_changes": "the face", "about": "These values are gathered from the members' own records, and the series may have further members that aren't given here. A pair of members is compared in the methods that have both. The methods disagree on it if two put it in opposite orders, each by more than any stated margin, and it's otherwise too close to tell if one is within that margin. Signs are counted likewise. A percentage is null where the mean size is within the margin. Agreement between methods doesn't show that they're right.", "quantities": [{"quantity": "the reaction's energy, in eV", "methods_and_checks": ["Plane-wave PAW DFT. rev-vdW-DF2 made the structures and vibrations, from starts that learned potentials proposed, and r²SCAN+rVV10, optB88-vdW and RPBE are single points on those structures. optB88-vdW is close kin to rev-vdW-DF2, so their agreement shows little, and RPBE has no dispersion, so it binds large fragments too weakly. A star marks what is adsorbed. Each fragment is alone in its cell on a clean face, where a film that grows is crowded and rough. Energies are electronic, with no zero-point energy unless they say so. Against 9 binding energies of H, O and small molecules on Ru, Rh and Ir, derived from measurements, the mean absolute error was 0.33 eV (29% of the mean size) in rev-vdW-DF2, 0.49 (43%) in r²SCAN+rVV10, 0.33 (29%) in optB88-vdW and 0.29 (25%) in RPBE. In rev-vdW-DF2, all of them were too strong. RPBE's error is mostly that of NH₃ and two alkanes, which it binds too weakly or not at all. In rev-vdW-DF2, 7 differences between them of over 0.2 eV (0.61 on average) were 25% off, and 100% had the right sign. So rev-vdW-DF2 missed our pass mark (0.2 eV and 25%, with differences under 50% off and 85% right in sign). Trends between faces are barely tested. No measured case had a halogen, a precursor or a large ligand, or was on Mo or a compound. In all 26 whole reactions that were checked against tabulated enthalpies (of metal halides, carbonyls and RuO₄), all four methods put the way from the gaseous precursor to the film too far uphill, by a mean 1.6 to 1.9 eV a molecule (47% to 57% of the mean size). Their spread doesn't show this error, and how it's shared among the steps is unknown."], "members": [{"member": "Co(0001)", "rev-vdW-DF2": -0.33, "r²SCAN+rVV10": -0.39, "optB88-vdW": -0.21, "RPBE": -0.41}, {"member": "CoAl(110)", "note": "Co(Me-amd)* has a moment, but r²SCAN+rVV10 would make the whole slab a magnet. So that method ran without spin, and its energy includes rev-vdW-DF2's change with spin, of -0.36 eV. Co(CH3NC(CH3)NCH2)* has a moment, but r²SCAN+rVV10 would make the whole slab a magnet. So that method ran without spin, and its energy includes rev-vdW-DF2's change with spin, of -0.28 eV. Co(CH3NC(CH3)NCH2)* had the program's warning on its electronic state: lower energy magnetic state.", "rev-vdW-DF2": -0.75, "r²SCAN+rVV10": -0.9, "optB88-vdW": -0.58, "RPBE": -0.66}, {"member": "CoSi(100)", "note": "Co(Me-amd)* has a moment, but r²SCAN+rVV10 would make the whole slab a magnet. So that method ran without spin, and its energy includes rev-vdW-DF2's change with spin, of -0.04 eV.", "rev-vdW-DF2": 0.53, "r²SCAN+rVV10": 0.46, "optB88-vdW": 0.58, "RPBE": 0.53}, {"member": "CoSi₂(110)", "rev-vdW-DF2": 0.05, "r²SCAN+rVV10": -0.08, "optB88-vdW": 0.08, "RPBE": 0.21}], "agreement": {"margin": 0.05, "all methods but RPBE": {"on_each_member's_sign": {"agree": 3, "disagree": 1}, "on_each_pair's_order": {"agree": 6, "disagree": 0}}, "all methods": {"on_each_member's_sign": {"agree": 3, "disagree": 1}, "on_each_pair's_order": {"agree": 6, "disagree": 0}}, "r²SCAN+rVV10 against rev-vdW-DF2": {"on_each_member's_sign": {"agree": 3, "disagree": 0, "too_close_to_tell": 1}, "on_each_pair's_order": {"agree": 6, "disagree": 0}, "mean_difference": -0.103, "mean_absolute_difference_as_percent_of_the_mean_size": 24.7, "mean_absolute_difference_in_changes_between_members_as_percent_of_their_mean_size": 7.8}, "optB88-vdW against rev-vdW-DF2": {"on_each_member's_sign": {"agree": 3, "disagree": 0, "too_close_to_tell": 1}, "on_each_pair's_order": {"agree": 6, "disagree": 0}, "mean_difference": 0.0925, "mean_absolute_difference_as_percent_of_the_mean_size": 22.3, "mean_absolute_difference_in_changes_between_members_as_percent_of_their_mean_size": 11.6}, "RPBE against rev-vdW-DF2": {"on_each_member's_sign": {"agree": 3, "disagree": 0, "too_close_to_tell": 1}, "on_each_pair's_order": {"agree": 6, "disagree": 0}, "mean_difference": 0.0425, "mean_absolute_difference_as_percent_of_the_mean_size": 19.9, "mean_absolute_difference_in_changes_between_members_as_percent_of_their_mean_size": 19.2}}}, {"quantity": "the barrier, as the rise from the reactants to the highest of them, the top and the products, in eV", "methods_and_checks": ["Plane-wave PAW DFT. rev-vdW-DF2 made the structures and vibrations, from starts that learned potentials proposed, and r²SCAN+rVV10, optB88-vdW and RPBE are single points on those structures. optB88-vdW is close kin to rev-vdW-DF2, so their agreement shows little, and RPBE has no dispersion, so it binds large fragments too weakly. A star marks what is adsorbed. Each fragment is alone in its cell on a clean face, where a film that grows is crowded and rough. Energies are electronic, with no zero-point energy unless they say so. Against 15 barriers of small molecules on Ru, Rh, Ir and NiAl, derived from measurements (three are those of functionals that match molecular beams, one of them RPBE), the mean absolute error was 0.41 eV (46% of the mean size) in rev-vdW-DF2, 0.50 (55%) in r²SCAN+rVV10, 0.35 (39%) in optB88-vdW and 0.16 (18%) in RPBE. On average rev-vdW-DF2 put the 7 from the gas 0.56 eV (77%) too low, the 5 splittings on the surface 0.29 eV (31%) too low and the 3 recombinations 0.28 eV (22%) too high. In rev-vdW-DF2, 29 differences between them of over 0.2 eV (0.87 on average) were 58% off, and 86% had the right sign. So rev-vdW-DF2 missed our pass mark (0.2 eV and 25%, with differences under 50% off and 85% right in sign). RPBE met it. Trends between faces are barely tested. No measured case had a halogen, a precursor or a large ligand, or was on Mo or a silicide. In all 26 whole reactions that were checked against tabulated enthalpies (of metal halides, carbonyls and RuO₄), all four methods put the way from the gaseous precursor to the film too far uphill, by a mean 1.6 to 1.9 eV a molecule (47% to 57% of the mean size). Their spread doesn't show this error, and how it's shared among the steps is unknown."], "members": [{"member": "Co(0001)", "rev-vdW-DF2": 0.58, "r²SCAN+rVV10": 0.57, "optB88-vdW": 0.67, "RPBE": 0.69}, {"member": "CoAl(110)", "note": "Co(Me-amd)* has a moment, but r²SCAN+rVV10 would make the whole slab a magnet. So that method ran without spin, and its energy includes rev-vdW-DF2's change with spin, of -0.36 eV. Co(CH3NC(CH3)NCH2)* has a moment, but r²SCAN+rVV10 would make the whole slab a magnet. So that method ran without spin, and its energy includes rev-vdW-DF2's change with spin, of -0.28 eV. Co(CH3NC(CH3)NCH2)* had the program's warning on its electronic state: lower energy magnetic state. The top has a moment, but r²SCAN+rVV10 would make the whole slab a magnet. So that method ran without spin, and its energy includes rev-vdW-DF2's change with spin, of -0.35 eV.", "rev-vdW-DF2": 0.31, "r²SCAN+rVV10": 0.25, "optB88-vdW": 0.39, "RPBE": 0.39}, {"member": "CoSi(100)", "note": "Co(Me-amd)* has a moment, but r²SCAN+rVV10 would make the whole slab a magnet. So that method ran without spin, and its energy includes rev-vdW-DF2's change with spin, of -0.04 eV. ", "rev-vdW-DF2": 0.53, "r²SCAN+rVV10": 0.46, "optB88-vdW": 0.58, "RPBE": 0.53}, {"member": "CoSi₂(110)", "rev-vdW-DF2": 0.8, "r²SCAN+rVV10": 0.77, "optB88-vdW": 0.88, "RPBE": 0.88}], "agreement": {"margin": 0.05, "all methods but RPBE": {"on_each_member's_sign": {"agree": 4, "disagree": 0}, "on_each_pair's_order": {"agree": 5, "disagree": 0, "too_close_to_tell": 1}}, "all methods": {"on_each_member's_sign": {"agree": 4, "disagree": 0}, "on_each_pair's_order": {"agree": 5, "disagree": 0, "too_close_to_tell": 1}}, "r²SCAN+rVV10 against rev-vdW-DF2": {"on_each_member's_sign": {"agree": 4, "disagree": 0}, "on_each_pair's_order": {"agree": 5, "disagree": 0, "too_close_to_tell": 1}, "mean_difference": -0.0425, "mean_absolute_difference_as_percent_of_the_mean_size": 7.7, "mean_absolute_difference_in_changes_between_members_as_percent_of_their_mean_size": 13.8}, "optB88-vdW against rev-vdW-DF2": {"on_each_member's_sign": {"agree": 4, "disagree": 0}, "on_each_pair's_order": {"agree": 5, "disagree": 0, "too_close_to_tell": 1}, "mean_difference": 0.075, "mean_absolute_difference_as_percent_of_the_mean_size": 13.5, "mean_absolute_difference_in_changes_between_members_as_percent_of_their_mean_size": 7.9}, "RPBE against rev-vdW-DF2": {"on_each_member's_sign": {"agree": 4, "disagree": 0}, "on_each_pair's_order": {"agree": 5, "disagree": 0, "too_close_to_tell": 1}, "mean_difference": 0.0675, "mean_absolute_difference_as_percent_of_the_mean_size": 12.2, "mean_absolute_difference_in_changes_between_members_as_percent_of_their_mean_size": 21.7}}}]}